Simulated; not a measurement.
{"film": "amorphous Nb₂O₅", "gas": "Kr", "method": "Plane-wave PAW DFT in VASP 6.6.1, at Γ, in fixed periodic cells with one neutral molecule or atom of the gas. The learned potential PET-MAD-S 1.6, with D3, proposed the sites and paths, and chose the optimiser's steps. Any structure here was then relaxed on r²SCAN+rVV10's own forces, with a cutoff of 400 eV and VASP's standard PAW datasets for most non-metals. Those settings also gave the vibrations, and leave multiple bonds such as N₂'s about 1% too long. Energies are single points at those structures, with more accurate datasets and a cutoff of 600 eV, in r²SCAN+rVV10, rev-vdW-DF2, PBE0-D3(BJ) and r²SCAN. The last lacks long-range dispersion, and any of them may prefer another site or path than the first's. Spin is assumed to be absent. Energies have no zero-point or thermal term, unless they say so.", "cells": "The film is modelled by 6 periodic cells, with no surface, which were chosen from 8 for a low energy and a wide gap. First the learned potential PET-MAD-S 1.6 quenched them from the melt at a median of about 60 K/ps, with springs to keep hot anions from pairing. r²SCAN, in an earlier build of our DFT code, then aged each by keeping whichever of over 100 local disturbances lowered it, and r²SCAN+rVV10 relaxed it to zero stress. This case tried 5 of them, with their atoms relaxed again in VASP.", "check_against_measurements": "This case has no verdict of its own. r²SCAN+rVV10's medians, with zero-point energy, were compared with measurements by marks that were set beforehand. For He, Ne, H₂, O₂, Ar and N₂ in plain, melt-quenched amorphous SiO₂ they're 0.07 eV from silica glass's heats of solution on average, and five bind too strongly. That passes the mark of 0.1 eV, but is 64% of their mean size, so it shows little more than that they're small. SiO₂ of ordinary density that was built by bond switching does the same.", "known_errors": "These are in r²SCAN+rVV10, with percentages of the values' mean size. A case's cells scatter by 0.12 eV (33%) on average, as a standard deviation, so a median of five is itself rough. In cells of 22 films, nearly all of light elements, eight k-points, relaxing at the final settings, or single points in a second code (our DFT code) each moved the value by at most 0.006 eV (under 2%) on average, as did eight copies of the cell with one molecule, in the learned potential. A harder search from another seed found a site more than 0.05 eV lower in 1 of 30 cells, by 0.38 eV (57% of that one).", "film_alone": {"atoms_in_a_cell": {"Nb": 30, "O": 75}, "density_g_per_cm3": 4.39, "median_gap_at_Γ_eV": {"r²SCAN+rVV10": 3.18, "rev-vdW-DF2": 2.82, "PBE0-D3(BJ)": 4.95, "r²SCAN": 3.19}}, "definitions": "A cell's energy of solution is that of moving one molecule or atom from the vacuum to the lowest site found in that cell, and is negative where it binds. The gas has to stay whole, with no new covalent bond, though it may bind to a metal's ion, and H₂O, NH₃, HF and H₂ to any cation. The potential relaxed it from dozens of starts in each cell, and r²SCAN+rVV10 from the lowest few of those. A real film also has rare sites that cells so small lack, which could hold the first of a gas more tightly. The gas's vibrations are harmonic, with the film held. One whose force constant is negative or under 0.05 eV/Å² is listed as soft, and is raised to that wherever it's used. The film's strain energy is that of its atoms as they stand, with the gas taken away, minus the relaxed film's. Two of the film's atoms count as bonded up to 0.33 Å beyond their covalent radii's sum, but not a metal to a metal, Si or Ge, nor two cations that only share an edge. A bond is listed as broken or made only if their distance also changes by more than 0.5 Å.", "cells_with_a_value": 5, "median_energy_of_solution_eV": {"r²SCAN+rVV10": 0.3, "rev-vdW-DF2": 0.4, "PBE0-D3(BJ)": 0.32, "r²SCAN": 0.67}, "methods_with_dispersion_agree": {"on_the_sign": true, "spread_eV": 0.1, "as_a_percent_of_r²SCAN+rVV10's": 33}, "r²SCAN+rVV10's_median_with_the_gas's_zero-point_energy_eV": 0.32, "by_cell": {"cell 1": {"energy_above_the_free_gas_eV": {"r²SCAN+rVV10": 0.3, "rev-vdW-DF2": 0.45, "PBE0-D3(BJ)": 0.32, "r²SCAN": 0.68}, "r²SCAN+rVV10": {"zero-point_energy_above_the_free_gas's_eV": 0.02, "gas's_wavenumbers_per_cm": [70, 110, 130], "nearest_contacts_Å": "Kr···O 2.92, Kr···O 2.95, Kr···O 3.00, Kr···O 3.00, Kr···O 3.03, Kr···O 3.04", "gas's_Bader_charge": 0.03, "from_its_centre_to_the_untouched_film's_nearest_atom_Å": 2.72, "film's_largest_move_Å": "O 0.25", "film's_strain_energy_eV": 0.14, "film's_bonds_changed": "none", "film's_atoms_within_4_Å_of_that_centre": "O -1.97 1.64 -1.41; O 1.17 -2.71 -0.01; O -1.43 1.02 2.43; O -2.89 -0.40 0.68; O 2.29 1.92 0.50; O 2.96 -0.48 -0.53; O 0.06 -1.68 2.60; O 0.99 1.72 -2.42; O -0.12 3.20 -0.09; O -0.88 -0.58 -3.19; Nb -0.99 1.27 -2.98; O -1.57 -2.89 0.82; Nb 1.55 2.88 -0.96; O 1.38 -1.66 -2.73; Nb 2.41 -2.16 -1.31; Nb 0.07 -3.28 1.45; O -2.32 -2.35 -1.57; Nb -0.63 -0.45 3.75; O 0.92 0.69 3.74; Nb -3.19 0.55 2.24; Nb -3.40 -2.10 -0.05"}}, "cell 2": {"energy_above_the_free_gas_eV": {"r²SCAN+rVV10": 0.5, "rev-vdW-DF2": 0.61, "PBE0-D3(BJ)": 0.59, "r²SCAN": 0.88}, "r²SCAN+rVV10": {"zero-point_energy_above_the_free_gas's_eV": 0.02, "gas's_wavenumbers_per_cm": [90, 100, 140], "nearest_contacts_Å": "Kr···O 2.81, Kr···O 2.92, Kr···O 2.92, Kr···O 2.98, Kr···O 3.02, Kr···O 3.02", "gas's_Bader_charge": 0.02, "from_its_centre_to_the_untouched_film's_nearest_atom_Å": 2.6, "film's_largest_move_Å": "O 0.25", "film's_strain_energy_eV": 0.24, "film's_bonds_changed": "none", "film's_atoms_within_4_Å_of_that_centre": "O -0.50 -2.58 1.00; O 0.64 2.52 1.32; O -0.21 1.35 -2.59; O -2.57 -0.41 -1.47; O -2.06 1.41 1.70; O 2.20 -2.06 0.27; O 2.35 -0.20 -2.09; O -1.44 2.90 -0.73; Nb 1.10 -2.64 1.86; Nb 1.73 1.65 -2.44; O 1.13 -1.17 3.01; O 2.31 2.36 -0.90; O -2.29 -1.25 2.23; Nb -1.38 -0.35 -3.13; Nb -1.27 3.05 1.27; O -1.18 -2.32 -2.72; Nb 3.19 -1.62 -1.22; O 3.48 1.00 1.13; Nb 2.52 2.69 1.20"}}, "cell 3": {"energy_above_the_free_gas_eV": {"r²SCAN+rVV10": 0.3, "rev-vdW-DF2": 0.4, "PBE0-D3(BJ)": 0.39, "r²SCAN": 0.67}, "r²SCAN+rVV10": {"zero-point_energy_above_the_free_gas's_eV": 0.02, "gas's_wavenumbers_per_cm": [70, 100, 120], "nearest_contacts_Å": "Kr···O 2.90, Kr···O 2.96, Kr···O 3.02, Kr···O 3.03, Kr···O 3.04, Kr···O 3.11", "gas's_Bader_charge": 0.02, "from_its_centre_to_the_untouched_film's_nearest_atom_Å": 2.71, "film's_largest_move_Å": "O 0.31", "film's_strain_energy_eV": 0.19, "film's_bonds_changed": "none", "film's_atoms_within_4_Å_of_that_centre": "O 1.72 2.22 0.72; O -2.37 0.69 1.63; O -0.60 2.86 -0.79; O 1.60 -2.51 -0.55; O 2.12 -1.07 1.91; O -0.54 -1.52 -2.66; O -1.50 -2.75 -0.15; O -2.94 -0.44 -1.25; O -1.25 1.01 -2.91; Nb 1.43 -2.77 1.34; O -0.08 -2.60 2.34; Nb 0.88 -2.50 -2.29; O 1.60 2.09 -2.32; O -0.91 2.86 1.95; Nb 0.51 3.54 0.76; Nb -3.63 0.53 0.35; O 2.20 -1.08 -2.80; O 3.55 1.07 -1.21; Nb -0.30 2.65 -2.93; O -3.28 2.15 -0.62"}}, "cell 4": {"energy_above_the_free_gas_eV": {"r²SCAN+rVV10": -0.11, "rev-vdW-DF2": -0.02, "PBE0-D3(BJ)": -0.07, "r²SCAN": 0.21}, "r²SCAN+rVV10": {"zero-point_energy_above_the_free_gas's_eV": 0.01, "gas's_wavenumbers_per_cm": [40, 80, 100], "nearest_contacts_Å": "Kr···O 2.97, Kr···O 3.05, Kr···O 3.13, Kr···O 3.16, Kr···O 3.20, Kr···O 3.27", "gas's_Bader_charge": 0.02, "from_its_centre_to_the_untouched_film's_nearest_atom_Å": 2.88, "film's_largest_move_Å": "O 0.12", "film's_strain_energy_eV": 0.05, "film's_bonds_changed": "none", "film's_atoms_within_4_Å_of_that_centre": "O 0.78 -2.10 1.95; O -0.61 0.74 -2.89; O -1.93 1.54 1.92; O 1.17 -1.32 -2.62; O 0.54 2.60 1.79; O 2.40 1.19 -1.88; O -1.95 -1.46 2.26; O -3.52 0.31 0.01; Nb -3.07 0.09 1.80; O -0.74 -3.18 -1.66; O 0.67 3.46 -1.01; Nb 1.42 0.48 -3.36; O -0.37 0.68 3.83"}}, "cell 5": {"energy_above_the_free_gas_eV": {"r²SCAN+rVV10": -0.31, "rev-vdW-DF2": -0.24, "PBE0-D3(BJ)": -0.23, "r²SCAN": 0.01}, "r²SCAN+rVV10": {"zero-point_energy_above_the_free_gas's_eV": 0.01, "gas's_wavenumbers_per_cm": [50, 60, 80], "nearest_contacts_Å": "Kr···O 3.17, Kr···O 3.20, Kr···O 3.24, Kr···O 3.25, Kr···O 3.28, Kr···O 3.34", "gas's_Bader_charge": 0.02, "from_its_centre_to_the_untouched_film's_nearest_atom_Å": 2.92, "film's_largest_move_Å": "O 0.48", "film's_strain_energy_eV": 0.04, "film's_bonds_changed": {"made": {"Nb–O": 1}}, "film's_atoms_within_4_Å_of_that_centre": "O 2.62 1.15 1.34; O -1.94 -2.55 0.02; O 1.35 -0.43 -2.91; O -2.34 1.87 1.26; O 0.13 -2.09 2.52; O -1.13 -1.72 -2.63; Nb -2.64 -1.61 -1.42; O 0.11 2.22 -2.63; O -2.67 0.29 -2.24; O 0.19 2.97 1.88; O -2.68 -0.94 2.17; Nb 2.18 2.79 1.64; O -0.69 3.80 -0.55"}}}, "run_times": ["r²SCAN+rVV10 relaxation and vibrations of the free gas, in VASP (1 atoms): 47 s on 16 vCPUs (AMD EPYC).", "single points in r²SCAN+rVV10, then rev-vdW-DF2, then r²SCAN, then PBE0-D3(BJ), in VASP, 16 runs (1 to 106 atoms): 177 to 6,304 s each on 16 vCPUs (AMD EPYC, Intel Xeon).", "r²SCAN+rVV10 relaxation of the film alone, in VASP, 11 runs (105 atoms): 830 to 6,816 s each on 16 vCPUs (AMD EPYC, Intel Xeon).", "the search for sites and paths with the learned potential PET-MAD-S 1.6, 5 runs (106 atoms): 1,608 to 8,290 s each on 16 vCPUs (AMD EPYC).", "r²SCAN+rVV10 relaxation of the gas at a site, in VASP, 14 runs (106 atoms): 289 to 1,524 s each on 16 vCPUs (AMD EPYC, Intel Xeon).", "r²SCAN+rVV10 search for the saddle at a top, in VASP, 25 runs (106 atoms): 756 to 8,500 s each on 16 vCPUs (AMD EPYC, Intel Xeon).", "r²SCAN+rVV10 relaxations from both sides of the highest top, in VASP, 5 runs (106 atoms): 3,709 to 6,164 s each on 16 vCPUs (AMD EPYC, Intel Xeon).", "single points in r²SCAN+rVV10, in VASP, 10 runs (105 atoms): 609 to 865 s each on 16 vCPUs (AMD EPYC).", "r²SCAN+rVV10 vibrations of the gas in the held film, in VASP, 10 runs (106 atoms): 804 to 1,865 s each on 16 vCPUs (AMD EPYC, Intel Xeon)."]}